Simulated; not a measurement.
{"formula": "CrV3Se6", "space_group": "R3", "property": "orbital make-up of the electronic states", "method": {"name": "r²SCAN, with Löwdin's projections of the states", "program": "our DFT code", "known_error": "In our tests on 61 crystals, our DFT code and VASP agreed within 0.05 eV on a centre and 1 point on a share nine times in ten, but another choice of orbitals often changes a share by 10 to 60% of itself, and typically moves a centre by 0.1 eV, or by 0.3 for an early metal's d and 0.7 for a metal's p."}, "notes": ["Our DFT code projects the states on free atoms' orbitals, made orthogonal by Löwdin's method, and our own script averages over energy, so counts and shares are approximate.", "A shell's centre is the mean energy of the middle 80% of its filled states, over all its element's atoms, and its marks are the means around their 10% and 90% points. Its count includes its share of the bonds, so a formally empty shell has one too.", "Energies are from the Fermi level, and states are counted down to −17 eV. A shell may have gaps between its marks, so its centre is a mean and needn't be a level. Weight in a distant band can pull a mark far out, and the centre too.", "Densities of states are of both spins, and are converged to about 5%, except beside narrow peaks and in dips. Those at the Fermi level are averaged over about 0.1 eV, so beside a steep edge they take in its tail.", "The rest of the states lies in shells that aren't named, such as most elements' outer s, or in no orbital, as between the atoms. Most metals' empty p shells aren't projected on, so their neighbours' counts and shares take in part of that weight.", "These states are calculated without spin–orbit coupling, which would split Se 4p.", "The remaining notes are on the crystal's structure and ground state.", "Without a U, r²SCAN can turn an insulating sulfide or selenide with moments into a metal, as r²SCAN did GaV₄S₈ in our tests, though most such metals had no gap in HSE06 either.", "r²SCAN can give a metal moments that are too large, or that the real one lacks, and can choose the wrong order."], "caution": "The crystal's structure or ground state is in some doubt; see the notes after the results.", "structure": {"cell": {"a": 6.403, "c": 17.006}, "sites": [["Cr", "3a", 0, 0, 0], ["V", "3a", 0, 0, 0.18], ["V", "3a", 0, 0, 0.5029], ["V", "3a", 0, 0, 0.6815], ["Se", "9b", 0.0133, 0.3439, 0.2608], ["Se", "9b", 0.0132, 0.6685, 0.7601]], "relaxed_in": "r²SCAN", "starting_structure": "a calculated one from the Alexandria database"}, "values": {"filled_shells": {"Cr 3d": {"electrons_per_atom": 4.8, "centre_eV": -2.46, "lower_mark_eV": -4.9, "upper_mark_eV": -1.0}, "V 3d": {"electrons_per_atom": 3.7, "centre_eV": -1.83, "lower_mark_eV": -4.8, "upper_mark_eV": -0.3}, "Se 4p": {"electrons_per_atom": 4.6, "centre_eV": -3.25, "lower_mark_eV": -5.2, "upper_mark_eV": -1.3}}, "states_at_the_fermi_level_per_eV_per_atom": 0.69, "mean_states_per_eV_per_atom_in_ranges_from_the_fermi_level": {"−1.5 to 0 eV": 0.67, "−0.3 to 0 eV": 0.67, "0 to 0.3 eV": 0.36, "0 to 1.5 eV": 0.43}, "shares_at_the_fermi_level_percent": {"V 3d": 65, "Se 4p": 28, "Cr 3d": 4, "the rest": 3}, "states_at_the_fermi_level_per_eV_per_atom_of_its_element": {"Cr 3d": 0.28, "V 3d": 1.49, "Se 4p": 0.32}}, "ground_state": {"method": "r²SCAN", "program": "our DFT code", "energy_above_hull_meV_per_atom": 53, "magnetic_order": "ferromagnetic"}, "notes_on_the_results": {"notes": ["Within 1.5 eV of the Fermi level the density of states, per eV and atom and averaged over about 0.1 eV, is highest (0.90) at −0.90 eV. Within 1.5 eV of the Fermi level it is lowest (0.075) at +0.90 eV.", "The remaining notes are on the crystal's structure and ground state.", "The V ions lie on a symmetry axis and, by a rough count from the net moment, may have their d level partly filled, and no run started from a Jahn–Teller distortion that alternates from ion to ion. So r²SCAN could have missed a gap that needs such a distortion, or an order of the orbitals or charges."]}, "run_times": {"this_property": ["Our DFT code, r²SCAN single point with density of states (10 atoms, 7×7×7 k-mesh, 13×13×13 k-mesh for the density of states, spin-polarised): 4.3 min on 16 vCPUs (Intel Xeon)."]}}